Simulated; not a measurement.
{"formula": "CsRbNpBr6", "space_group": "P-31c", "property": "Mössbauer parameters", "of": {"nucleus": "237Np"}, "method": {"name": "r²SCAN", "program": "dft", "known_error": "In our tests its isomer shifts missed 6 measured ones by 6 mm/s on average, of a range of 92."}, "notes": ["The parameters are for atoms at rest. They are calculated with harder PAW data than usual. Velocities are for the γ ray of 59.54 keV. They are calculated without the U, on the structure and in the magnetic order that r²SCAN+U gave. The coupling is eQVzz, for the ground level's tabulated quadrupole moment Q of +3886 mb (Stone, IAEA, INDC(NDS)-0833, 2021).", "The isomer shift is against NpAl₂, from the density at the nucleus by a straight line that is fitted to the measured shifts of 6 sites. So few sites, of which only one is in a metal, make the known error itself unsure. The one of Np(VI) was missed by 16 mm/s when it was left out of the fit. We haven't compared this nucleus's calculated couplings with measured ones.", "Spin–orbit coupling is left out, which can move the gradients at and beside Np. In our tests it moved some heavy elements' by next to nothing, and Bi's in Bi₂Se₃ by over half.", "The gradients are those of the magnetic state, whose order, uneven filling of the orbitals or slight distortion can give a site a gradient or an asymmetry that the structure's symmetry forbids.", "The remaining notes are on the crystal's structure and ground state.", "The ground state's moments on neptunium are the spins alone, without the orbital moments that spin–orbit coupling brings. The real moments on neptunium, and their order, may be quite different, or they may vanish.", "r²SCAN+U can choose the wrong magnetic order, or give one to a crystal that really has none."], "caution": "The crystal's structure or ground state is in some doubt; see the notes after the results.", "structure": {"cell": {"a": 8.649, "c": 12.212}, "sites": [["Cs", "2c", "1/3", "2/3", 0.25], ["Rb", "2b", 0, 0, 0], ["Np", "2d", "2/3", "1/3", 0.25], ["Br", "12i", 0.0754, 0.3991, 0.6195]], "relaxed_in": "r²SCAN+U (U = 1 eV on Np)", "starting_structure": "a calculated one from the Alexandria database"}, "values": {"sites": {"Np": {"isomer_shift_mm_per_s": -2, "quadrupole_coupling_mm_per_s": null}}}, "ground_state": {"method": "r²SCAN+U", "program": "dft", "energy_above_hull_meV_per_atom": 50, "magnetic_order": "ferromagnetic", "kind_of_order_is_decided_in_this_method": false}, "notes_on_the_results": {"notes": ["At Np the calculation gives a quadrupole coupling eQVzz of +3.16 mm/s, from Vzz = +1.62 along c and η = 0, with Vzz in 10²¹ V/m².", "No quadrupole coupling is given as a value, since the f shell may be partly filled, and this calculation can't be relied on for which of its orbitals are filled.", "No hyperfine field is given, since at Np it usually comes mostly from the 5f electrons' orbital moment, which needs spin–orbit coupling.", "The remaining notes are on the crystal's structure and ground state.", "The magnetic order is undecided, since the lowest states are too close to rank with confidence. The spins lie 7.9 Å or more apart and hardly couple, so they would be paramagnetic at all but the lowest temperatures.", "The gap depends on the order: in r²SCAN+U and on the same k-points, another state, with opposed spins and no net moment, has a gap that is 0.12 eV wider.", "The electrons with a U may settle in several states, and this is the lowest that a search found in this cell."]}, "run_times": {"this_property": ["r²SCAN single point (18 atoms, 18 k-points, spin-polarised): 95 s on 4 vCPUs (Intel Xeon).", "r²SCAN single point (18 atoms, 48 k-points, spin-polarised): 33 s on 16 vCPUs (Intel Xeon).", "r²SCAN single point with electric field gradients (18 atoms, 48 k-points, spin-polarised, 800 eV cutoff): 3.6 min on 16 vCPUs (Intel Xeon).", "Together these used 73 vCPU-minutes."]}}